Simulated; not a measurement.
{"material": "amorphous SiO₂/largely crystalline HfO₂ with an oxide layer of 75% Tc and 25% Nb", "family": "dipole layers between amorphous silica and largely crystalline hafnia", "design": {"dopant": "Nb", "codopant": "Tc", "share": 75}, "added_cations_1e14_per_cm2": {"Nb": 1.81, "Tc": 5.44}, "method": "Learned potentials made this structure. NEP89 quenched the two films, and PET-MAD relaxed them, and then, with every mass set to 25 u, melted the middle of the stack at 5000 K, held it at 3200 K for 4.5 ps, cooled it to 1400 K in 9 ps and then to 100 K, and relaxed it. r²SCAN at 500 eV (PAW, Γ point, dipole correction) then relaxed it for up to 12 steps, towards 0.12 eV/Å. Atoms tagged 0 stayed where the potentials put them, and those tagged 2 moved as one body. The undoped stacks' and crystalline oxides' values were calculated beforehand in the DFT code, with the same PAW files. A threshold shift is the vacuum step of a blank, which is the same stack with a layer of HfO₂, less this stack's. In trials with Tc alone, no chain of bonds joined the silica to the hafnia in 8 of 11 cells. The shift of such a cell is that of two separate faces with the oxide between them, and not of a bonded gate stack.", "check_against_measurements": "This method missed its check: for six elements, differences between mean shifts were 0.32 V off, where 0.25 was allowed and predicting no change gives 0.44. That supports a large change's direction, and not its size. The other quantities are unchecked. No measured shift was compared for Nb. No measured shift was compared for Tc.", "limits": "There is no silicon channel, gate metal or fixed charge, and the layer was put at the interface by hand. The potentials have no explicit long-range electrostatics. PET-MAD's energies favour large dipoles more than r²SCAN's do, so it probably exaggerates differences between layers. The slab's free faces can set its gap. The melt's height is fixed by an assumed volume for each oxide, which the added thickness mostly repeats.", "note": "This is one small glass. Its step scatters from glass to glass by 0.6 to 1.2 V, depending on the layer, so only the mean of many is a prediction. A state's shares are as the DFT code divides it among the atoms, and another division would give other shares.", "zero_of_the_shifts": "The blank only adds HfO₂ to HfO₂, which should shift nothing, yet its vacuum step lies 0.26 ± 0.05 V from that of the stack with no layer, for an unknown cause. So the zero of these shifts is unsure by about that much, and those from the blank were mostly more negative than the measured ones.", "r2SCAN": {"vacuum_step_hafnia_less_silica_eV": -2.363, "slab_gap_eV": 1.02, "highest_filled_state_shares": {"O": 0.98, "Si": 0.0, "Hf": 0.0, "Tc": 0.02, "Nb": 0.0}, "lowest_empty_state_shares": {"O": 0.47, "Si": 0.0, "Hf": 0.01, "Tc": 0.5, "Nb": 0.01}, "threshold_shift_V": 1.309, "largest_force_left_eV_per_angstrom": 0.485, "dopants": {"Nb": {"effective_coordination_number": 4.69, "oxygen_bond_angstrom": 1.929, "share_of_its_oxygens_on_Si": 0.0, "share_of_its_oxygens_on_Hf": 0.64}, "Tc": {"effective_coordination_number": 3.98, "oxygen_bond_angstrom": 1.734, "share_of_its_oxygens_on_Si": 0.0, "share_of_its_oxygens_on_Hf": 0.29}}, "Si_O_Si_bridges": 48, "oxygens_on_one_Si": 0, "O_O_bonds": 0}, "structure_from_the_learned_potentials": {"cell_angstrom": [10.5, 10.5, 32.0], "elements": "O Si O O O Si Si Si Si O O Si O O Si O O Si O O O Si O O O O O Si Si Si O O O O O Si O Si O Si O O O Si Si O O O Si Si O O Si O Si O O O O O O Si O O Si O O O O O O Si Hf O O Hf O Hf O Hf O O Hf O Hf O O O O O Hf Hf Hf O O Hf O O O Hf O Hf O Hf O O O O Hf Hf Hf Hf O Hf O O O Hf O O O O O Hf O Hf O O O O Hf O O O O Hf O O O O O Hf O O O O O O O Tc O O O Tc O O O O Tc Nb O O O O O O Tc O O O Nb O O O O O Tc Tc", "tags": "0001011010000111101011011110001101000101110000011001111010000110010101112222112111222211111122212211222211112211122221122121221111122111212222111111111111111111111111111111111111", "positions_angstrom": [[9.705, 2.914, 5.388], [5.353, 4.503, 6.799], [2.316, 9.972, 5.913], [6.146, 3.71, 10.7], [0.91, 6.389, 7.729], [9.213, 6.27, 11.92], [5.25, 10.447, 11.806], [0.956, 6.766, 6.13], [1.616, 7.047, 11.751], [6.154, 0.969, 7.995], [7.594, 1.298, 5.826], [10.492, 2.656, 8.539], [0.578, 3.699, 7.443], [7.635, 8.646, 10.382], [4.946, 2.661, 10.991], [1.53, 7.246, 10.132], [2.204, 10.105, 10.297], [9.18, 1.547, 6.165], [5.271, 10.084, 10.208], [6.654, 5.392, 6.42], [1.091, 3.639, 11.75], [2.276, 9.927, 11.922], [1.204, 1.643, 8.917], [0.991, 0.224, 12.53], [8.111, 7.311, 12.578], [5.604, 1.533, 11.953], [9.142, 4.646, 12.103], [7.882, 5.614, 7.425], [3.874, 9.891, 6.45], [2.011, 6.292, 8.915], [0.165, 6.768, 12.393], [6.407, 6.289, 10.052], [5.508, 2.968, 6.282], [2.585, 5.785, 12.037], [10.183, 0.298, 5.815], [0.75, 9.684, 6.379], [4.953, 0.424, 5.747], [7.738, 7.193, 9.694], [9.308, 1.839, 7.764], [2.412, 4.396, 11.218], [10.149, 0.065, 10.275], [3.676, 3.466, 11.559], [0.666, 5.363, 5.307], [6.073, 1.426, 6.429], [3.725, 6.947, 6.612], [9.153, 5.271, 6.581], [5.13, 4.514, 8.42], [2.253, 4.827, 9.629], [10.011, 3.416, 11.466], [10.303, 4.247, 6.122], [4.221, 5.457, 6.155], [9.879, 3.36, 9.847], [0.984, 0.087, 9.344], [8.904, 9.885, 12.429], [6.317, 4.756, 9.51], [3.804, 10.355, 8.014], [9.556, 1.976, 12.061], [2.442, 7.147, 5.676], [4.506, 8.368, 6.375], [0.769, 9.697, 8.012], [0.193, 8.203, 5.913], [7.747, 8.824, 12.019], [6.321, 9.451, 12.511], [7.91, 7.113, 8.076], [4.909, 0.551, 8.964], [10.072, 9.828, 19.126], [7.689, 4.542, 8.647], [4.401, 1.936, 9.638], [3.37, 6.848, 8.208], [3.747, 10.366, 12.414], [9.063, 6.49, 10.314], [10.006, 0.426, 11.865], [0.896, 6.544, 26.255], [0.888, 2.542, 24.687], [0.896, 5.068, 24.871], [4.394, 1.29, 26.267], [9.718, 8.662, 22.978], [7.514, 3.134, 19.072], [2.645, 5.394, 26.687], [0.824, 2.144, 22.537], [2.618, 3.695, 23.098], [2.18, 6.938, 16.87], [6.143, 3.954, 25.161], [6.146, 0.142, 26.693], [0.892, 1.287, 26.267], [7.892, 10.321, 24.873], [6.005, 1.18, 22.976], [4.997, 7.712, 16.847], [2.66, 6.486, 22.857], [5.645, 1.738, 18.227], [6.294, 5.142, 21.326], [2.383, 5.028, 21.459], [7.894, 6.543, 26.258], [4.39, 7.791, 24.68], [0.894, 10.322, 24.866], [9.706, 4.741, 21.149], [2.642, 2.584, 26.641], [7.889, 2.544, 24.681], [0.692, 0.822, 20.619], [1.41, 7.264, 18.89], [6.146, 7.834, 26.635], [7.893, 1.292, 26.265], [4.395, 10.319, 24.878], [2.644, 3.952, 25.165], [7.396, 4.227, 14.347], [2.83, 8.938, 23.039], [0.447, 6.057, 21.934], [3.375, 3.192, 20.888], [6.144, 9.205, 25.163], [9.643, 9.208, 25.151], [6.037, 10.356, 21.45], [4.109, 2.174, 22.609], [7.308, 1.29, 20.781], [4.394, 6.538, 26.262], [2.638, 7.836, 26.632], [9.636, 2.588, 26.643], [7.89, 7.793, 24.672], [1.135, 7.904, 22.5], [2.496, 1.135, 22.792], [9.645, 5.399, 26.685], [4.393, 5.067, 24.872], [9.443, 1.167, 22.3], [9.644, 7.839, 26.622], [4.373, 7.496, 22.569], [4.39, 2.54, 24.682], [2.642, 9.205, 25.157], [9.02, 1.747, 19.193], [3.789, 7.144, 18.973], [1.811, 5.525, 19.614], [6.219, 6.583, 22.769], [7.885, 7.89, 22.496], [9.645, 0.144, 26.683], [6.144, 5.392, 26.686], [9.548, 3.669, 23.029], [1.528, 8.258, 20.597], [7.7, 2.376, 22.617], [2.639, 0.142, 26.686], [4.364, 5.766, 21.23], [7.893, 5.071, 24.87], [0.896, 7.793, 24.669], [6.141, 2.585, 26.636], [9.642, 3.956, 25.166], [6.085, 3.769, 22.935], [7.899, 3.709, 21.117], [8.224, 6.306, 21.295], [8.376, 1.718, 14.811], [3.636, 7.127, 14.482], [5.099, 8.512, 20.744], [7.621, 3.23, 17.094], [3.745, 6.713, 16.095], [8.13, 6.013, 16.748], [6.852, 7.818, 18.736], [3.668, 0.579, 16.333], [8.321, 3.298, 15.401], [6.746, 5.234, 19.263], [4.803, 9.784, 18.455], [0.666, 1.216, 17.573], [9.901, 3.882, 15.411], [4.142, 2.471, 19.386], [8.294, 6.228, 18.436], [1.911, 9.324, 18.139], [9.17, 4.556, 19.126], [7.902, 9.378, 21.034], [2.184, 8.39, 12.378], [0.821, 3.521, 21.114], [6.128, 9.036, 23.03], [1.226, 0.272, 18.816], [2.772, 1.149, 19.092], [6.307, 10.334, 16.082], [5.63, 3.315, 20.079], [9.186, 0.397, 20.439], [9.957, 7.131, 18.699], [5.496, 2.321, 15.39], [3.52, 3.445, 18.202], [4.532, 0.986, 20.839], [4.19, 5.099, 16.192], [5.266, 1.083, 16.496], [5.138, 8.198, 18.885]]}, "structure_after_r2SCAN": {"cell_angstrom": [10.5, 10.5, 32.0], "elements": "O Si O O O Si Si Si Si O O Si O O Si O O Si O O O Si O O O O O Si Si Si O O O O O Si O Si O Si O O O Si Si O O O Si Si O O Si O Si O O O O O O Si O O Si O O O O O O Si Hf O O Hf O Hf O Hf O O Hf O Hf O O O O O Hf Hf Hf O O Hf O O O Hf O Hf O Hf O O O O Hf Hf Hf Hf O Hf O O O Hf O O O O O Hf O Hf O O O O Hf O O O O Hf O O O O O Hf O O O O O O O Tc O O O Tc O O O O Tc Nb O O O O O O Tc O O O Nb O O O O O Tc Tc", "tags": "0001011010000111101011011110001101000101110000011001111010000110010101112222112111222211111122212211222211112211122221122121221111122111212222111111111111111111111111111111111111", "positions_angstrom": [[9.705, 2.914, 5.388], [5.353, 4.503, 6.799], [2.316, 9.972, 5.913], [6.143, 3.701, 10.698], [0.91, 6.389, 7.729], [9.214, 6.254, 11.922], [5.26, 10.438, 11.798], [0.956, 6.766, 6.13], [1.619, 7.037, 11.748], [6.154, 0.969, 7.995], [7.594, 1.298, 5.826], [10.492, 2.656, 8.539], [0.578, 3.699, 7.443], [7.653, 8.632, 10.389], [4.943, 2.655, 10.991], [1.521, 7.24, 10.136], [2.206, 10.094, 10.297], [9.18, 1.547, 6.165], [5.285, 10.081, 10.204], [6.654, 5.392, 6.42], [1.089, 3.653, 11.76], [2.287, 9.91, 11.915], [1.204, 1.643, 8.917], [1.004, 0.208, 12.535], [8.125, 7.306, 12.593], [5.598, 1.527, 11.959], [9.133, 4.629, 12.132], [7.882, 5.614, 7.425], [3.874, 9.891, 6.45], [2.011, 6.292, 8.915], [0.172, 6.74, 12.396], [6.415, 6.279, 10.064], [5.508, 2.968, 6.282], [2.598, 5.784, 12.042], [10.183, 0.298, 5.815], [0.75, 9.684, 6.379], [4.953, 0.424, 5.747], [7.744, 7.18, 9.691], [9.308, 1.839, 7.764], [2.416, 4.396, 11.216], [10.158, 0.066, 10.28], [3.676, 3.463, 11.566], [0.666, 5.363, 5.307], [6.073, 1.426, 6.429], [3.725, 6.947, 6.612], [9.153, 5.271, 6.581], [5.13, 4.514, 8.42], [2.25, 4.827, 9.633], [10.012, 3.408, 11.474], [10.303, 4.247, 6.122], [4.221, 5.457, 6.155], [9.878, 3.349, 9.858], [0.989, 0.086, 9.339], [8.92, 9.874, 12.431], [6.316, 4.748, 9.506], [3.804, 10.355, 8.014], [9.578, 1.968, 12.092], [2.442, 7.147, 5.676], [4.506, 8.368, 6.375], [0.769, 9.697, 8.012], [0.193, 8.203, 5.913], [7.76, 8.816, 12.016], [6.335, 9.446, 12.513], [7.91, 7.113, 8.076], [4.909, 0.551, 8.964], [9.516, 9.181, 19.267], [7.689, 4.542, 8.647], [4.388, 1.924, 9.65], [3.37, 6.848, 8.208], [3.76, 10.34, 12.414], [9.062, 6.468, 10.322], [10.021, 0.418, 11.866], [0.467, 5.81, 26.656], [0.458, 1.808, 25.088], [0.467, 4.334, 25.272], [3.965, 0.556, 26.668], [9.284, 7.94, 23.38], [7.066, 2.548, 19.39], [2.216, 4.66, 27.088], [0.434, 1.49, 23.005], [2.172, 2.958, 23.474], [1.798, 6.239, 17.264], [5.714, 3.22, 25.562], [5.717, -0.592, 27.094], [0.463, 0.553, 26.668], [7.463, 9.587, 25.274], [5.597, 0.448, 23.398], [4.584, 6.93, 17.282], [2.228, 5.76, 23.259], [5.071, 1.107, 18.517], [5.863, 4.41, 21.711], [1.952, 4.32, 21.858], [7.465, 5.809, 26.659], [3.961, 7.057, 25.08], [0.465, 9.588, 25.266], [9.291, 4.018, 21.536], [2.214, 1.85, 27.042], [7.46, 1.81, 25.082], [0.323, 0.089, 20.813], [1.007, 6.558, 19.283], [5.717, 7.099, 27.036], [7.464, 0.558, 26.666], [3.966, 9.584, 25.279], [2.215, 3.218, 25.566], [7.005, 3.886, 14.787], [2.405, 8.201, 23.415], [0.025, 5.32, 22.356], [2.959, 2.489, 21.232], [5.714, 8.471, 25.564], [9.214, 8.474, 25.552], [5.597, 9.642, 21.86], [3.703, 1.427, 22.981], [6.914, 0.535, 21.242], [3.965, 5.804, 26.663], [2.208, 7.102, 27.033], [9.207, 1.854, 27.044], [7.46, 7.059, 25.073], [0.694, 7.177, 22.903], [2.058, 0.421, 23.152], [9.216, 4.665, 27.086], [3.964, 4.333, 25.273], [9.086, 0.463, 22.613], [9.215, 7.105, 27.023], [3.945, 6.761, 22.985], [3.961, 1.806, 25.083], [2.213, 8.47, 25.558], [8.552, 1.073, 19.613], [3.288, 6.547, 19.383], [1.311, 4.828, 20.028], [5.793, 5.848, 23.155], [7.456, 7.164, 22.9], [9.216, -0.59, 27.084], [5.715, 4.658, 27.087], [9.121, 2.942, 23.426], [0.984, 7.57, 20.976], [7.272, 1.673, 23.018], [2.21, -0.592, 27.087], [3.931, 5.036, 21.62], [7.464, 4.337, 25.271], [0.467, 7.059, 25.07], [5.712, 1.851, 27.037], [9.213, 3.222, 25.567], [5.657, 3.026, 23.311], [7.482, 2.986, 21.501], [7.811, 5.587, 21.704], [8.037, 1.377, 14.997], [3.112, 6.904, 14.87], [4.709, 7.764, 21.13], [7.157, 2.54, 17.423], [3.293, 6.134, 16.343], [7.678, 5.344, 17.17], [6.435, 7.151, 19.105], [3.592, -0.482, 16.501], [7.925, 2.873, 15.756], [6.318, 4.56, 19.66], [4.439, 9.101, 18.874], [0.323, 0.576, 17.852], [9.489, 3.476, 15.923], [3.634, 1.831, 19.682], [7.881, 5.607, 18.841], [1.542, 8.691, 18.498], [8.734, 3.9, 19.508], [7.508, 8.654, 21.394], [2.183, 8.378, 12.39], [0.402, 2.787, 21.509], [5.706, 8.301, 23.42], [0.597, -0.498, 19.09], [2.432, 0.61, 19.318], [6.341, 9.923, 16.551], [5.234, 2.537, 20.443], [8.701, -0.28, 20.831], [9.546, 6.51, 19.046], [5.02, 1.655, 15.646], [3.17, 3.064, 18.655], [4.109, 0.252, 21.271], [3.694, 4.531, 16.077], [4.998, 0.407, 16.762], [4.711, 7.503, 19.268]]}, "run_times": ["melt and quench of 2 cells with the learned potential PET-MAD, 64 runs (178 atoms): 2,289 to 5,426 s each on 4 vCPUs (AMD EPYC, Intel Xeon).", "r²SCAN relaxation, 127 runs (178 atoms): 216 to 880 s each on 16 vCPUs (AMD EPYC, Intel Xeon).", "HSE06 single point, 4 runs (178 atoms): 954 to 1,669 s each on 16 vCPUs (AMD EPYC, Intel Xeon)."]}